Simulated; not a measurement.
{"formula": "LiY2AgTe4", "space_group": "P2/m", "property": "orbital make-up of the electronic states", "method": {"name": "r²SCAN+rVV10, with Löwdin's projections of the states", "program": "our DFT code", "known_error": "In our tests on 61 crystals, our DFT code and VASP agreed within 0.05 eV on a centre and 1 point on a share nine times in ten, but another choice of orbitals often changes a share by 10 to 60% of itself, and typically moves a centre by 0.1 eV, or by 0.3 for an early metal's d and 0.7 for a metal's p."}, "notes": ["Our DFT code projects the states on free atoms' orbitals, made orthogonal by Löwdin's method, and our own script averages over energy, so counts and shares are approximate.", "A shell's centre is the mean energy of the middle 80% of its filled states, over all its element's atoms, and its marks are the means around their 10% and 90% points. Its count includes its share of the bonds, so a formally empty shell has one too.", "Energies are from the valence-band top, and states are counted down to −12 eV, or −17 for Y 4d, Te 5s and Te 5p. A shell may have gaps between its marks, so its centre is a mean and needn't be a level. Weight in a distant band can pull a mark far out, and the centre too.", "The shares of the highest filled and the lowest empty state are means over any states that are degenerate with them. Those within 0.3 eV can differ, since a flatter band nearby can outweigh that state.", "The rest of the states lies in shells that aren't named, such as most elements' outer s, or in no orbital, as between the atoms. Most metals' empty p shells aren't projected on, so their neighbours' counts and shares take in part of that weight.", "The d shell of Y is wide enough to take in part of the neighbours' states, so its weight in the filled states can be too high.", "These states are calculated without spin–orbit coupling, which would split Te 5p.", "The remaining notes are on the crystal's structure and ground state.", "r²SCAN+rVV10 puts Cu's and Ag's filled d levels too high, so such a compound's gap is typically 0.6 to 1.1 eV too narrow, and can close.", "With spin–orbit coupling a gap in r²SCAN+rVV10 is usually too narrow, so it needn't be nearer the real one than the gap without."], "values": {"filled_shells": {"Ag 4d": {"electrons_per_atom": 9.9, "centre_eV": -3.61, "lower_mark_eV": -4.1, "upper_mark_eV": -2.1}, "Y 4d": {"electrons_per_atom": 1.8, "centre_eV": null, "lower_mark_eV": null, "upper_mark_eV": -1.0}, "Te 5s": {"electrons_per_atom": 1.7, "centre_eV": -10.68, "lower_mark_eV": -11.1, "upper_mark_eV": -9.3}, "Te 5p": {"electrons_per_atom": 4.8, "centre_eV": -2.25, "lower_mark_eV": -4.0, "upper_mark_eV": -0.8}}, "shares_within_0.3_eV_of_the_valence_band_top_percent": {"Te 5p": 84, "Ag 4d": 9, "Y 4d": 4, "Te 5s": 1, "the rest": 2}, "shares_within_0.3_eV_of_the_conduction_band_bottom_percent": {"Y 4d": 81, "Te 5p": 8, "Ag 4d": 1, "the rest": 10}, "shares_of_the_highest_filled_state_percent": {"Te 5p": 87, "Ag 4d": 11, "the rest": 2}, "shares_of_the_lowest_empty_state_percent": {"Y 4d": 80, "Te 5p": 5, "Ag 4d": 1, "the rest": 13}}, "structure": {"cell": {"a": 7.449, "b": 4.347, "c": 7.527, "beta": 109.89}, "sites": [["Li", "1a", 0, 0, 0], ["Ag", "1f", 0, 0.5, 0.5], ["Y", "1e", 0.5, 0.5, 0], ["Y", "1g", 0.5, 0, 0.5], ["Te", "2m", 0.245, 0, 0.7485], ["Te", "2n", 0.2458, 0.5, 0.2468]], "relaxed_in": "r²SCAN+rVV10", "starting_structure": "a calculated one from the Alexandria database"}, "ground_state": {"method": "r²SCAN+rVV10", "program": "our DFT code", "energy_above_hull_meV_per_atom": 33, "magnetic_order": "none"}, "notes_on_the_results": {"notes": ["Part of Y 4d lies far down, among the s bands, which pull its lower mark down to −9.1 eV, and can pull its centre too, which comes out at −2.85 eV, so neither is given as a value."]}, "run_times": {"this_property": ["Our DFT code, r²SCAN+rVV10 single point with density of states (8 atoms, 96 k-points, 832-point k-mesh for the density of states): 38 s on 16 vCPUs (Intel Xeon)."]}}